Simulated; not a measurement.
{"formula": "Pa3UN7", "space_group": "Cmcm", "property": "effective masses", "method": {"name": "r²SCAN without spin–orbit coupling or phonons, as the bare bands' conductivity masses, averaged over each edge's carriers at 300 K", "program": "The DFT code and BoltzTraP2 26.3.1"}, "notes": ["A carrier's mass is the harmonic mean over directions.", "The distance to the next band is the least at one k-point, among the states within 0.1 eV of the edge.", "In reality an actinide's 5f bands are much changed by spin–orbit coupling and by correlation, which are left out, so the figures for any edge that is made of them are only a rough guide.", "Coordinates of k are in the reciprocal axes of the conventional cell.", "The remaining notes are on the crystal's structure and ground state.", "Few compounds of Pa have been made, so a missing competing phase is likelier than usual.", "In our tests against measurement, r²SCAN bound U₂N₃ too strongly, by 0.12 to 0.15 eV per atom, though it had UN's formation energy right.", "The gap in r²SCAN is typically 20 to 30% too narrow, by our tests.", "With spin–orbit coupling a gap in r²SCAN is usually too narrow, so it needn't be nearer the real one than the gap without."], "caution": "Some of these results are doubtful; see the notes after them.", "values": {"electron_mass_mₑ": 12, "electron_masses_by_direction_mₑ": {"along c": 7.2, "along a": 19, "along b": 20}, "electron_density_of_states_mass_mₑ": 13, "effective_density_of_conduction_states_at_300_K_per_cm3": 1.2e+21, "conduction_bottom_at": "zone-boundary point k = (0, 1, 0)", "distance_to_the_next_conduction_band_eV": 0.0, "hole_mass_mₑ": 1.8, "hole_masses_by_direction_mₑ": {"along a": 1.0, "along c": 2.3, "along b": 4.9}, "hole_density_of_states_mass_mₑ": 2.7, "effective_density_of_valence_states_at_300_K_per_cm3": 1.1e+20, "valence_top_at": "zone-boundary point k = (0, 1, 0)", "distance_to_the_next_valence_band_eV": 0.25}, "structure": {"cell": {"a": 7.607, "b": 10.792, "c": 7.588}, "sites": [["Pa", "4a", 0, 0, 0], ["Pa", "8g", 0.2341, 0.261, 0.25], ["U", "4b", 0, 0.5, 0], ["N", "4c", 0, 0.1341, 0.25], ["N", "4c", 0, 0.4037, 0.25], ["N", "4c", 0, 0.871, 0.25], ["N", "16h", 0.2199, 0.3755, 0.5242]], "relaxed_in": "r²SCAN", "starting_structure": "a calculated one from the Alexandria database"}, "ground_state": {"method": "r²SCAN", "program": "dft", "energy_above_hull_meV_per_atom": 13, "magnetic_order": "none"}, "notes_on_the_results": {"notes": ["HSE06 puts the conduction bottom at zone-boundary point k = (0.5, 0.5, 0.5), so the electrons' masses may differ from these."], "on_the_method": {"known_error": "We have no test on bands as narrow as its electrons', whose masses depend strongly on the functional, and whose real carriers often hop as small polarons."}}, "run_times": {"this_property": ["r²SCAN single point with band energies, 5 runs (22 atoms, 36 k-points): from 12 s (bands at 248 k-points) to 60 s (bands at 320 k-points) on 16 vCPUs, summing to 2.3 min.", "r²SCAN single point with band energies (22 atoms, 36 k-points, bands at 1 k-point): 30 s on 4 vCPUs (Intel Xeon).", "BoltzTraP2, band interpolation and Boltzmann transport (22 atoms, 8 bands, 502 irreducible k-points): 5 s on 4 vCPUs (AMD EPYC).", "Together these used 39 vCPU-minutes."]}}